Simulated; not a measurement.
{"formula": "Mg2Sn2As3P", "space_group": "C2", "property": "point defect", "of": {"defect": "As vacancy", "site": ["As", "2a", 0, 0.2578, 0]}, "method": {"name": "HSE06 supercell at one k-point, with the atoms held where r²SCAN+rVV10 left them after a search in PBEsol, and corrected for its size", "program": "VASP 6.6.1, with our DFT code for the band gap and the permittivities, and pydefect 0.10.1 for the correction", "known_error": "Seven anion vacancies' levels were 0.5 eV from measured ones on average."}, "notes": ["Charges from +3 to −1 were calculated, in a supercell of 48 atoms whose images lie 11.2 Å apart. There, at one mean-value k-point, away from Γ, VASP relaxed 13 defect structures with PBEsol, and then, with r²SCAN+rVV10, the best at each charge that the defect held. A relaxation stops, often at its first step in the second functional, once it is predicted to gain under 4 meV more in the first or 8 meV in the second, and that gain is counted. One that runs out of steps may have up to 50 meV left. The size correction (after Kumagai and Oba) uses a static permittivity of 11.3 to 12.2 by axis. Of two sites it is on the one that is lowest at a charge of +3, by 0.00 eV in PBEsol. Its other charges were started only there, and on another site its levels may differ.", "The remaining notes are on the crystal's structure and ground state.", "The gap in r²SCAN+rVV10 is typically 20 to 30% too narrow, by our tests."], "caution": "Some of these results are doubtful; see the notes after them.", "structure": {"cell": {"a": 13.186, "b": 6.044, "c": 6.004, "beta": 116.86}, "sites": [["Mg", "4c", 0.121, 0, 0.8629], ["Sn", "4c", 0.1242, 0.5105, 0.3777], ["As", "2a", 0, 0.2578, 0], ["As", "4c", 0.2502, 0.2579, 0.7533], ["P", "2b", 0, 0.7493, 0.5]], "relaxed_in": "r²SCAN+rVV10", "starting_structure": "a calculated one from the Open Quantum Materials Database"}, "values": {"host_band_gap_eV": 1.49, "stable_charges": [1, 0, -1], "transition_levels": [{"charges": "+1/0", "above_valence_band_eV": 0.61, "below_conduction_band_eV": 0.87}, {"charges": "0/-1", "above_valence_band_eV": 0.83, "below_conduction_band_eV": 0.66}]}, "ground_state": {"method": "r²SCAN+rVV10", "program": "our DFT code", "energy_above_hull_meV_per_atom": 2, "magnetic_order": "none"}, "notes_on_the_results": {"notes": ["VASP then ran HSE06 on three of the defect's structures and on the perfect cell, with the atoms held. Those are the states that were stable in r²SCAN or might become so, and the hybrid hasn't tested any other charge. The valence-band top is the perfect cell's highest level, moved by r²SCAN's step from its k-point to the true top, and the gap of 1.5 eV is HSE06's by our DFT code. These values leave out spin–orbit coupling, which narrows the ground state's gap by 0.05 eV.", "As the Fermi level rises through the gap, the defect's charge goes from +1 to 0, then −1. (+1/0) lies 0.61 eV above the valence-band top and 0.87 eV below the conduction-band bottom. (0/−1) lies 0.83 eV above the valence-band top and 0.66 eV below the conduction-band bottom.", "Counting from the valence-band top, the study from r²SCAN+rVV10's energies, in the same gap, has (+1/0) at 0.52 eV; (0/−1) at 0.78 eV.", "At a charge of +1, its 2 nearest Mg (at first 2.61 Å away) move about 0.3 Å outwards, and its 2 nearest Sn (at first 2.61 Å away) move about 0.3 Å inwards. At a charge of 0, with one unpaired electron and 68% of the atoms' spin on two Sn and two As, its 2 nearest Mg (at first 2.61 Å away) move about 0.05 Å outwards, and its 2 nearest Sn (at first 2.61 Å away) move about 0.3 Å inwards. At a charge of −1, its 2 nearest Mg (at first 2.61 Å away) move about 0.25 Å inwards, and its 2 nearest Sn (at first 2.61 Å away) move about 0.35 Å inwards.", "The charge 0 is stable by only 0.11 eV, which is within this method's error, so it may not be stable at all."]}, "run_times": {"this_property": ["Our DFT code, r²SCAN single point, 2 runs (8 atoms): 10 s (50 k-points) and 17 s (200 k-points) on 4 vCPUs (AMD EPYC).", "Our DFT code, r²SCAN single point with band energies, 3 runs (8 atoms): from 8 s (50 k-points, bands at 5 k-points) to 20 s (50 k-points, bands at 106 k-points) on 4 vCPUs (AMD EPYC), summing to 47 s.", "Our DFT code, HSE06 single point with band energies (8 atoms, 75 k-points, bands at 3 k-points): 2.0 min on 16 vCPUs (AMD EPYC).", "Our DFT code, r²SCAN DFPT Γ-point phonons, permittivity and Born charges with their ground state (8 atoms, 120 k-points, 8×8×8 k-mesh for the density and further k-points of its own for the field's response): 2.8 min on 16 vCPUs (AMD EPYC).", "pydefect, finite-size charge corrections, 14 runs: 2 to 4 s each on 4 vCPUs (AMD EPYC), summing to 34 s.", "Its runs, timed or not, include those on the perfect crystal, and the semilocal search for the defect's structures."]}}